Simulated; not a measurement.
{"formula": "MnTi4(PO4)6", "space_group": "R-3", "property": "electronic permittivity and Born charges", "method": {"name": "HSE06 perturbation theory, with the ions held, on the structure from r²SCAN+U (U = 1.7 eV on Mn and 1.4 eV on Ti), in its magnetic order", "program": "dft", "known_error": "In our tests of HSE06 on 15 magnetic insulators, beside four in which it gave no value or didn't finish, the electronic permittivity was typically 6% from the measured one, and no crystal's mean error was much over 10%, except in two compounds of Eu, whose values were 20 and 51% too high."}, "notes": ["The indices and the reflectance, at normal incidence, hold well below the gap and above the vibrations, and the polarisability is by Clausius and Mossotti's relation. A single permittivity is a mean over directions, and the single index and the reflectance follow from the mean electronic permittivity. The principal indices are listed lowest first, and the birefringence is their spread.", "Tensors have x along a and y in the plane of a and b, and a Born tensor is that of the atom at its site's listed position, with a row for each direction of the field. An element's sites are numbered in the structure's order.", "The structure's stability wasn't tested in HSE06.", "The remaining notes are on the crystal's structure and ground state.", "In our tests on oxides of divalent Mn or Ni, the gap in r²SCAN with a U was mostly too narrow, by up to 1.8 eV.", "r²SCAN+U can choose the wrong magnetic order, or give one to a crystal that really has none."], "caution": "The crystal's structure or ground state is in some doubt; see the notes after the results.", "structure": {"cell": {"a": 8.574, "c": 21.021}, "sites": [["Mn", "3a", 0, 0, 0], ["Ti", "6c", 0, 0, 0.1468], ["Ti", "6c", 0, 0, 0.3658], ["P", "18f", 0.0063, 0.2906, 0.7469], ["O", "18f", 0.0078, 0.1905, 0.8077], ["O", "18f", 0.0217, 0.1963, 0.6884], ["O", "18f", 0.0202, 0.8373, 0.9202], ["O", "18f", 0.0322, 0.2, 0.4158]], "relaxed_in": "r²SCAN+U (U = 1.7 eV on Mn and 1.4 eV on Ti)", "starting_structure": "a calculated one from the Materials Project"}, "values": {"electronic_permittivity": 3.3, "refractive_index": 1.82, "principal_refractive_indices": [1.804, 1.825, 1.825], "birefringence": 0.021, "reflectance_below_the_gap": 0.084, "electronic_polarisability_Å3_per_formula_unit": 46.3, "electronic_permittivity_tensor": [[3.33, 0, 0], [0, 3.33, 0], [0, 0, 3.25]], "born_charges_e": [{"site": "Mn", "mean": 2.57, "tensor": [[2.24, -0.11, 0], [0.11, 2.24, 0], [0, 0, 3.23]]}, {"site": "Ti1", "mean": 5.66, "tensor": [[5.55, -0.19, 0], [0.19, 5.55, 0], [0, 0, 5.89]]}, {"site": "Ti2", "mean": 5.91, "tensor": [[6.18, -0.06, 0], [0.06, 6.18, 0], [0, 0, 5.39]]}, {"site": "P", "mean": 4.65, "tensor": [[4.91, -0.24, 0.15], [-0.52, 4.94, -0.28], [1.12, 0.4, 4.09]]}, {"site": "O1", "mean": -2.25, "tensor": [[-1.54, 0.97, -0.94], [0.86, -2.71, 1.52], [-0.88, 1.36, -2.51]]}, {"site": "O2", "mean": -2.11, "tensor": [[-1.55, 0.68, 0.71], [0.72, -2.38, -1.25], [0.54, -1.2, -2.39]]}, {"site": "O3", "mean": -2.27, "tensor": [[-2.15, 1.26, -0.25], [1.21, -2.7, 0.4], [-0.46, 0.77, -1.98]]}, {"site": "O4", "mean": -2.3, "tensor": [[-1.53, 0.97, 0.31], [1.17, -3.85, -0.95], [0.62, -1.25, -1.51]]}]}, "ground_state": {"method": "r²SCAN+U", "program": "dft", "energy_above_hull_meV_per_atom": 0, "magnetic_order": "ferromagnetic", "kind_of_order_is_decided_in_this_method": false}, "notes_on_the_results": {"notes": ["The remaining notes are on the crystal's structure and ground state.", "The magnetic order is undecided, since the lowest states are too close to rank with confidence. The spins lie 8.6 Å or more apart and hardly couple, so they would be paramagnetic at all but the lowest temperatures.", "The gap depends on the order: in r²SCAN+U and on the same k-points, another state, with opposed spins and no net moment, has a gap that is 0.08 eV wider."]}, "run_times": {"this_property": ["HSE06 single point (35 atoms, 9 k-points, spin-polarised): 38 s on 16 vCPUs (AMD EPYC).", "HSE06 DFPT permittivity and Born charges with their ground state (35 atoms, 9 k-points, spin-polarised): 11 min on 32 vCPUs (AMD EPYC).", "Together these used 6.0 vCPU-hours."]}}